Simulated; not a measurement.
{"formula": "YScSb2", "space_group": "Pmmn", "property": "Mössbauer parameters", "of": {"nucleus": "121Sb"}, "method": {"name": "r²SCAN+rVV10", "program": "dft", "known_error": "In our tests its isomer shifts missed 16 measured ones by 0.5 mm/s on average, and its quadrupole couplings missed 83 measured ones of various elements, three of them Sb's, by 10% in the median."}, "notes": ["The parameters are for atoms at rest. Velocities are for the γ ray of 37.13 keV. The coupling is eQVzz, for the ground level's tabulated quadrupole moment Q of −543 mb (Stone, IAEA, INDC(NDS)-0833, 2021). A site's number counts its element's sites in the structure's order.", "The isomer shift is against InSb, from the density at the nucleus by a straight line that is fitted to the measured shifts of 16 sites. In our tests that line put InSb itself at +0.47 mm/s, and not at zero. How well it ranks similar crystals hasn't been tested.", "Spin–orbit coupling is left out, which can move the gradients at and beside Sb. In our tests it moved some heavy elements' by next to nothing, and Bi's in Bi₂Se₃ by over half."], "caution": "The crystal's structure or ground state is in some doubt; see the notes after the results.", "values": {"sites": {"Sb1": {"isomer_shift_mm_per_s": 1.4, "quadrupole_coupling_mm_per_s": 1.49, "Vzz_1e21_V_per_m2": -3.4, "asymmetry": 0.15, "Vzz_axis": "along b (towards a neighbouring Y)"}, "Sb2": {"isomer_shift_mm_per_s": 1.32, "quadrupole_coupling_mm_per_s": -2.07, "Vzz_1e21_V_per_m2": 4.71, "asymmetry": 0.04, "Vzz_axis": "along b (towards a neighbouring Sc)"}}, "mean_isomer_shift_mm_per_s": 1.36}, "structure": {"origin_choice": 2, "cell": {"a": 4.255, "b": 6.05, "c": 8.503}, "sites": [["Y", "2a", 0.25, 0.25, 0.1274], ["Sc", "2a", 0.25, 0.25, 0.6242], ["Sb", "2b", 0.25, 0.75, 0.1353], ["Sb", "2b", 0.25, 0.75, 0.6133]], "relaxed_in": "r²SCAN+rVV10", "starting_structure": "a calculated one from the Alexandria database"}, "ground_state": {"method": "r²SCAN+rVV10", "program": "dft", "energy_above_hull_meV_per_atom": 17, "magnetic_order": "none"}, "notes_on_the_results": {"notes": ["By Löwdin's projections, Sb1's valence shell holds 1.55 s and 4.03 p electrons, of which the p orbital along the axis of Vzz holds 1.35 electrons, and the two across it 1.34 each on average; Sb2's valence shell holds 1.59 s and 4.06 p electrons, of which the p orbital along the axis of Vzz holds 1.34 electrons, and the two across it 1.36 each on average. These counts move charge from anions to cations, so they compare only between sites with like neighbours, and to about 0.03 electron. In our tests an imbalance of under 0.2 electron followed the gradient poorly. In a few test crystals an s electron was worth about −19 mm/s of shift, and a p electron +1.", "The remaining notes are on the crystal's structure and ground state.", "Another structure of this formula, one from Alexandria in space group R-3m, lies 7 meV per atom below the crystal."]}, "run_times": {"this_property": ["r²SCAN+rVV10 single point with electric field gradients, 2 runs (8 atoms): 13 s (880 k-points) and 17 s (1,764 k-points) on 16 vCPUs (AMD EPYC).", "r²SCAN+rVV10 single point (8 atoms, 384 k-points): 30 s on 4 vCPUs (AMD EPYC).", "Together these used 10 vCPU-minutes."]}}